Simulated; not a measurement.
{"formula": "Mg2CdZnO4", "space_group": "I-42m", "property": "point defect", "of": {"defect": "Tb on Cd's site"}, "method": {"name": "HSE06 supercell at one k-point, with the atoms held where r²SCAN left them after a search in PBEsol, and corrected for its size, with the 4f electrons of Tb held in the core, as many as Tb³⁺ has", "program": "VASP 6.6.1, with our DFT code for the band gap and the permittivities, and pydefect 0.10.1 for the correction", "known_error": "This sort of defect wasn't checked systematically, but donors' levels deeper than 0.1 eV were 0.3 eV from measured ones on average, and anion vacancies' 0.5 eV; any level at which the 4f shell of Tb gains or loses an electron is missing, and so is any charge that needs one."}, "notes": ["Charges from +1 to −1 were calculated, in a supercell of 80 atoms whose images lie 10.4 Å apart. There, at one mean-value k-point, away from Γ, VASP relaxed nine defect structures with PBEsol, and then, with r²SCAN, the best at each charge that the defect held. A relaxation stops, often at its first step in the second functional, once it is predicted to gain under 4 meV more in the first or 8 meV in the second, and that gain is counted. One that runs out of steps may have up to 50 meV left. The size correction (after Kumagai and Oba) uses a static permittivity of 7.2 to 7.5 by axis.", "Only the nearest neighbours are listed, so longer bonds may be left out.", "The remaining notes are on the crystal's structure and ground state.", "The gap of an oxide of Zn, Cd, In or tetravalent Sn in r²SCAN is often half the real one."], "caution": "Some of these results are doubtful; see the notes after them.", "structure": {"cell": {"a": 4.707, "c": 9.241}, "sites": [["Mg", "4d", 0, 0.5, 0.25], ["Cd", "2a", 0, 0, 0], ["Zn", "2b", 0, 0, 0.5], ["O", "8i", 0.2304, 0.2304, 0.3649]], "relaxed_in": "r²SCAN", "starting_structure": "a calculated one from the Alexandria database"}, "values": {"host_band_gap_eV": 2.99, "stable_charges": [1, 0], "further_charges_may_be_stable": true, "transition_levels": [{"charges": "+1/0", "above_valence_band_eV": 2.92, "below_conduction_band_eV": 0.07, "kind": "shallow donor"}]}, "ground_state": {"method": "r²SCAN", "program": "our DFT code", "energy_above_hull_meV_per_atom": 99, "magnetic_order": "none"}, "notes_on_the_results": {"notes": ["VASP then ran HSE06 on two of the defect's structures and on the perfect cell, with the atoms held. Those are the states that were stable in r²SCAN or might become so, and the hybrid hasn't tested any other charge. The valence-band top is the perfect cell's highest level, moved by r²SCAN's step from its k-point to the true top, and the gap of 3.0 eV is HSE06's by our DFT code.", "As the Fermi level rises through the gap, the defect's charge goes from +1 to 0. (+1/0) is shallow: no deeper state of its electron was found, and a hydrogen-like model with a calculated band mass of 0.28 free-electron masses binds it by roughly 0.071 eV. No negative state was found to be stable in the gap.", "Counting from the valence-band top, the study from r²SCAN's energies, in the same gap, has (+1/0) shallow, about 0.071 eV from the conduction-band bottom by a hydrogen-like model.", "At a charge of +1, it has 4 O at 2.16 Å, where Cd had 4 O at 2.19 Å.", "In HSE06 some of the charge is in a band at a charge of 0, so that state is left out.", "The 4f electrons of Tb are held in the core, so any band edge, level or trapping that they would bring is left out. At a charge of −1 the extra electrons spread widely from each of the search's usual starting structures that settled in PBEsol, whose conduction band lies too low. So three distorted starting structures were relaxed again at a k-point where that band lies 1.02 eV higher. None gave a settled structure with those electrons localised in the gap. A DX centre isn't ruled out.", "These further numbers aren't settled. A state at a charge of 0 isn't counted, since some of the charge is in a band. If it is counted, then by HSE06's own states, at +1 and 0, (+1/0) lies 0.30 eV inside the conduction band. The energy of so spread an electron depends on the cell. At its one k-point, the perfect crystal's lowest empty level lies 0.63 eV above the conduction-band bottom, and the electron gains up to 0.13 eV by exchange with itself.", "A shallow level's depth isn't the hybrid's own, since the model takes its mass and permittivity from the study in r²SCAN. HSE06 often makes so wide a gap too narrow, by a few tenths of an eV or, in the widest, by over 2 eV, so levels may lie further from one edge or both than is given, and one just inside the true gap may be missed."]}, "run_times": {"this_property": ["Our DFT code, r²SCAN single point (8 atoms, 5×5×5 k-mesh): 4 s on 4 vCPUs (AMD EPYC 9R45).", "Our DFT code, HSE06 single point with band energies (8 atoms, 5×5×5 k-mesh, bands at 1 k-point): 26 s on 16 vCPUs (Intel Xeon).", "Our DFT code, r²SCAN single point with band energies (8 atoms, 6×6×6 k-mesh, bands at 4 k-points): 7 s on 4 vCPUs (Intel Xeon).", "Our DFT code, r²SCAN DFPT Γ-point phonons, permittivity and Born charges with their ground state (8 atoms, 128 k-points, further k-points of its own for the field's response): 39 s on 4 vCPUs (AMD EPYC).", "pydefect, finite-size charge corrections, 9 runs: 2 to 3 s each on 4 vCPUs (AMD EPYC), summing to 22 s.", "Its runs, timed or not, include those on the perfect crystal, and the semilocal search for the defect's structures."]}}